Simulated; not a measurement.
{"formula": "V3Ni4Pt", "space_group": "I4/mmm", "property": "a calculation that gave no result", "of": {"calculation": "the spins' linear response", "settings": {"transition": "Néel", "functional": "r2SCAN"}}, "method": {"name": "the spins' linear response, for the crystal as relaxed in r²SCAN", "program": "dft"}, "notes": ["The remaining notes are on the crystal's structure and ground state.", "r²SCAN can give a metal moments that are too large, or that the real one lacks, and can choose the wrong order."], "structure": {"cell": {"a": 3.588, "c": 14.881}, "sites": [["V", "2a", 0, 0, 0], ["V", "4e", 0, 0, 0.2535], ["Ni", "8g", 0, 0.5, 0.1273], ["Pt", "2b", 0, 0, 0.5]], "relaxed_in": "r²SCAN", "starting_structure": "a calculated one from the Alexandria database"}, "ground_state": {"method": "r²SCAN", "program": "dft", "energy_above_hull_meV_per_atom": 101, "magnetic_order": "antiferromagnetic"}, "notes_on_the_results": {"notes": ["The calculation in r²SCAN gave no ordering temperature. The response couldn't be completed, as happens where a moment dies on the finer mesh or the state is unstable, so there are no values."]}, "run_times": {"this_calculation": ["r²SCAN single point (16 atoms, 72 k-points, spin-polarised, light settings): 34 s on 4 vCPUs (Intel Xeon).", "r²SCAN single point with exchange couplings, stopped by an error (16 atoms, 600 k-points, spin-polarised): 18 min on 32 vCPUs (Intel Xeon).", "Together these used 9.5 vCPU-hours."]}}